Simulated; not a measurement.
{"formula": "CdBeS2", "space_group": "Pna2_1", "property": "point defect", "of": {"defect": "interstitial H"}, "method": {"name": "r²SCAN supercell at one k-point, searched from several starting structures in PBEsol, corrected for its size, and set against HSE06's band edges", "program": "VASP 6.6.1, with our DFT code for the band edges and the permittivity, and pydefect 0.10.1 for the correction", "known_error": "Hydrogen's levels were 0.07 eV from measured ones on average in eight semiconductors, though in wide gaps it came out deep where a shallow state is also seen; formation energies were 0.5 eV off for Schottky and Frenkel pairs, nearly all in halides, and a like calculation of neutral oxygen vacancies was 0.8 eV off."}, "notes": ["Charges from +1 to −1 were calculated, in a supercell of 64 atoms whose images lie 11.8 Å apart. There, at one mean-value k-point, away from Γ, VASP relaxed twelve defect structures with PBEsol, and then, with r²SCAN, the best at each charge that the defect held. A relaxation stops, often at its first step in the second functional, once it is predicted to gain under 4 meV more in the first or 8 meV in the second, and that gain is counted. One that runs out of steps may have up to 50 meV left. The size correction (after Kumagai and Oba) uses a static permittivity of 8.5 to 9.1 by axis.", "H₂ is taken as no richer than at 1000 K and 1 bar, and all else is at 0 K. Steam and hydrogen's other gaseous compounds are counted only as solids at 0 K, so in a crystal that hydrogen reduces easily the true formation energy is higher.", "Only its likeliest places were calculated, so a lower one may have been missed. Only the nearest neighbours are listed, so longer bonds may be left out. HSE06 often makes so wide a gap too narrow, by a few tenths of an eV or, in the widest, by over 2 eV, so levels may lie further from one edge or both than is given, and one just inside the true gap may be missed. The edges' error also passes into the formation energies of charged states, and of those with a shallow or localised carrier.", "The remaining notes are on the crystal's structure and ground state.", "The gap in r²SCAN is typically 20 to 30% too narrow, by our tests."], "structure": {"cell": {"a": 6.443, "b": 7.657, "c": 6.196}, "sites": [["Cd", "4a", 0.0892, 0.1223, 0], ["Be", "4a", 0.0707, 0.6257, 0.0008], ["S", "4a", 0.0502, 0.596, 0.6592], ["S", "4a", 0.1111, 0.1543, 0.5927]], "relaxed_in": "r²SCAN", "starting_structure": "a calculated one from the Alexandria database"}, "values": {"host_band_gap_eV": 3.6, "stable_charges": [1, -1], "transition_levels": [{"charges": "+1/-1", "above_valence_band_eV": 2.2, "below_conduction_band_eV": 1.4}], "formation_energy_with_fermi_level_at_valence_band_top_eV": {"+1": 0.18, "-1": 4.58}, "formation_energy_with_fermi_level_in_mid_gap_eV": 1.98, "growth_for_these_energies": {"favours_the_defect": "most", "chemical_potentials_from_elements_at_0_K_eV": {"H": -0.71}, "in_equilibrium_with": ["H₂ gas at 1000 K and 1 bar"]}}, "ground_state": {"method": "r²SCAN", "program": "our DFT code", "energy_above_hull_meV_per_atom": 31, "magnetic_order": "none"}, "notes_on_the_results": {"notes": ["Aligned by the mean electrostatic potential, HSE06's valence-band top lies 0.41 eV below r²SCAN's, and its conduction-band bottom 0.13 eV above r²SCAN's, whose gap is 3.05 eV with the supercell's settings. Unless it is said below, a deep level stays put while those edges move, so its depth changes by that edge's shift.", "The level (+1/−1) takes more than one electron at once (negative U), and there the charge 0 lies 0.23 eV higher with its electron self-trapped (and its self-interaction taken out).", "At a charge of +1, it has 1 S at 1.35 Å, and one Cd atom has moved 0.8 Å away from it. At a charge of −1, it has 1 Be at 1.41 Å and 1 Cd at 2.06 Å, and one Be atom has moved 1.0 Å towards it.", "The following capture's numbers are only for information, and aren't settled, since one of its two states is never stable. At a charge of 0 the defect can capture a hole from the valence-band top, which frees 2.42 eV. The atoms then move, by 4.9 amu^½ Å in mass-weighted distance, and give 1.04 eV to phonons, so the emission peaks at 1.38 eV. Of that relaxation, 0.13 eV is the correction for the cell's size, mostly for the ions' polarisation beyond it. The motion and its forces are only those within the cell. By the forces that set off that motion, the phonons' mean energy is 155 meV, and so the Huang–Rhys factor is 6.7. That makes the band 0.95 eV wide at half its height in the cold, and 0.95 eV at 300 K. The two states' parabolas cross 0.46 eV up, which is the classical barrier to capture without light. Any error in HSE06's gap passes into these energies. This capture is at the level (+1/0), 2.42 eV above the valence-band top and 1.17 eV below the conduction-band bottom. That isn't among the levels above, since the state at a charge of 0 misses being stable by 0.23 eV where it comes nearest. In that state the electron traps itself. 34% of its orbital is on one S, with 24% on one Cd, 12% on one H and 7% on another S, up to 4.7 Å away. The first S's bond to H, of 1.35 Å, lengthens by 0.25 Å, its 2 bonds to Be, of 2.18 to 2.21 Å, shorten by 0.08 Å, and its bond to Cd, of 2.64 Å, shortens by 0.10 Å. The S moves 0.24 Å relative to those neighbours.", "With the Fermi level at the valence-band top, the formation energy is 2.60 eV at a charge of 0. By these runs that charge is never stable."]}, "run_times": {"this_property": ["Our DFT code, r²SCAN single point (16 atoms, 36 k-points): 12 s on 4 vCPUs (AMD EPYC).", "Our DFT code, HSE06 single point (16 atoms, 3×3×3 k-mesh): 41 s on 16 vCPUs (AMD EPYC).", "Our DFT code, r²SCAN single point with band energies (16 atoms, 64 k-points, bands at 4 k-points): 17 s on 4 vCPUs (AMD EPYC).", "Our DFT code, r²SCAN DFPT Γ-point phonons, permittivity and Born charges with their ground state (16 atoms, 36 k-points, further k-points of its own for the field's response): 2.8 min on 4 vCPUs (Intel Xeon 6975P-C).", "pydefect, finite-size charge corrections, 17 runs: 1 to 3 s each on 4 vCPUs (AMD EPYC), summing to 35 s.", "Its runs, timed or not, include those on the perfect crystal, and any on an element, but not those behind its hull of competing phases."]}}